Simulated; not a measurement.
{"title": "HF breaking the Si–Si dimer bond of (*Si)₂(*SiH)SiF, on Si(100)-(2×1), with one H on each dimer atom (doped with P)", "sort": "cleavage of a dimer bond", "process": "chemical etching, by neutral molecules or atoms in a vacuum, with no ions, light or solvent", "equation": "(*Si)₂(*SiH)SiF + HF(g) → (*Si)₂SiF₂ + *SiH₂", "notation": "A star marks an atom that is bound to the rest of the solid, a dot a dangling bond, and (g) one molecule or atom in the gas.", "surface": "Si(100)-(2×1), with one H on each dimer atom. P took the place of one Si atom below the surface, two bonds from the reacting atom. The cell is neutral. On the reacting Si atom, F took the place of H.", "molecules": ["HF, hydrogen fluoride"], "series": [{"series": "A molecule breaks one of a surface atom's bonds (the etchant: HF; the surface: Si(100)-(2×1), with one H on each dimer atom; the site: 1; the bond: to *SiH (a dimer bond); the atom's end groups: F; the atom's bonds to the solid: 3; the dopant: P)", "what_changes": "the proton's relay", "here": "none"}, {"series": "A molecule breaks one of a surface atom's bonds (the etchant: HF; the proton's relay: none; the surface: Si(100)-(2×1), with one H on each dimer atom; the site: 1; the atom's end groups: F; the atom's bonds to the solid: 3; the dopant: P; the kind of bond: one to the solid)", "what_changes": "the bond", "here": "to *SiH (a dimer bond)"}, {"series": "A molecule breaks one of a surface atom's bonds (the etchant: HF; the proton's relay: none; the surface: Si(100)-(2×1), with one H on each dimer atom; the site: 1; the bond: to *SiH (a dimer bond); the atom's end groups: F; the atom's bonds to the solid: 3)", "what_changes": "the dopant", "here": "P"}], "method": {"slab": "The slab was cut from the bulk crystal, with 7 atomic layers and an H-capped back. The lowest 2 layers and their H are held. For this record DFT relaxed all but the 32 held atoms of the slab's 80 (Si₅₅PH₂₃F), in a periodic cell of 10.87 by 10.87 Å at 90° (1.18 nm²) that is 25 Å high. The cell's sides and the held atoms' places were set beforehand, with our DFT code, another plane-wave PAW code.", "dft": "Plane-wave PAW DFT in VASP 6.6.1, with a cutoff of 500 eV, a 2×2 mesh of k-points shifted from Γ by 0.5 and 0.5 of a step, Gaussian smearing of 0.01 eV and a dipole correction. Each gas is one molecule in a box, at the same cutoff. The PAW datasets are VASP's F_GW_new, H_GW, P_h and Si, whose projectors are applied in real space on slabs. Structures were converged on r²SCAN+rVV10's own forces, to 0.03 eV/Å unless a doubt says otherwise, by our optimiser, in which a learned potential only chooses the next point. Each energy is then a single point from a fresh start, with its total moment held at a whole number. Where a closed shell on a slab had orbitals that polarise easily, or a narrow gap, a start with opposed moments was tried too, and a triplet if that won, if the gap was narrow or, in r²SCAN+rVV10, if one atom had filled and empty levels close together. A molecule with a small gap was tried at other total moments. Other methods began from r²SCAN+rVV10's moments, and on a slab kept an open shell's total. The lowest state is given, and that search can miss a lower one. The values in HSE06-D3(BJ), rev-vdW-DF2 and RPBE are such single points on r²SCAN+rVV10's structures, and not those methods' own minima or saddles. RPBE has no dispersion term, so can put a state that dispersion binds, as it does a large adsorbed molecule, far too high. Short launches in RPBE start each run, seed its spins, and print the charges of r²SCAN+rVV10's orbitals, which they then hold still. Their energies and forces, of which VASP can warn, aren't used. HSE06's exact exchange is on VASP's coarser grid (PRECFOCK = Fast), which by an estimate puts about 1% of such cases off by 0.02 to 0.05 eV, or over 10% of a small value.", "search": "Paths were searched with the potential PET-MAD (PET-MAD-S 1.6, learned from r²SCAN without spin), with D3(BJ) added. From 1 choice of reacting atoms it relaxed 96 poses with the bonds half made, tried to climb from 2 of them to saddles, and drove the bonds from 10 other starts, and found 11 paths, repeats included. 2 of the lowest paths were then tried in DFT. The record gives one that runs downhill from the gas if there is one, and otherwise the lowest, preferring those without side reactions. Each saddle has a negative curvature in DFT, and was followed down on both sides. A lower path, or another reaction altogether, may exist. Any barrier between the gas and the path's start wasn't searched for in DFT. Beside those counts, a second search from 21 new starts, with another learned potential, offered DFT one further path. The path that is given came from it. The lowest product was also sought by a second search, from new starts.", "zero_point_terms": "They are harmonic, from the vibrations of 10 atoms at and around the reacting bonds, with all the others held. DFT's are from central differences of 0.03 Å, which soften the turning of an X–H, so that a free H₂'s or HF's reads up to about 200i cm⁻¹. "}, "known_errors": ["Where 17 saddles from the same search were set against experiments, mostly for small molecules on silicon and metals, r²SCAN+rVV10's energy from the gas was off by 0.38 eV on average (70% of their mean size), and too low in 16. Against seven measured activation energies of eliminations from silanes, halodisilanes and germanes in the gas, r²SCAN+rVV10 with zero-point terms was off by 0.18 eV on average (8%), and missed our mark on the changes between like reactions (0.28 eV off, or about 100% of their mean size). On those molecules ωB97M-V (7%) and CCSD(T) (5%) met our marks. The highest step of one atom's removal didn't predict the measured activation energies of eight whole etches of Si and SiO₂, and missed our mark. Three of those, all by halogens or their atoms, had a stage for which no path to a stable product was found, and the other five were off by 0.8 eV on average (about 80%). These checks, and any counts of repeated searches, are from calculations in our DFT code, another code. The quickest 26 of 28 steps that were searched afresh in both codes had the same sort of outcome, though in one a search found only a part of the path. Their r²SCAN+rVV10 barriers and other energies differed by a mean 0.018 eV (under 2%), and by at most 0.05 eV but for two reaction energies (0.13 and 0.28 eV), whose searches probably found different products. The other 2 weren't compared.", "In a random 44 steps with a whole barrier, a harder search from another seed moved that by a mean 0.04 eV (3%), and lowered no highest saddle by over 0.05 eV, but in two it found only a barrier 0.3 or 0.5 eV (5 or 48%) higher. Of eight with a partial or stray path, it lowered one by 1.05 eV (75% of those barriers' mean). Of 11 with no barrier, it gave a saddle in one. ", "Energies are electronic ones, extrapolated to no smearing, with no zero-point, thermal or entropy terms and no spin–orbit coupling. They hold for this slab and coverage, and the slab's size wasn't varied for this case.", "One dopant atom in so small a slab is very heavy doping (about 2% of its Si atoms), with no depletion layer. Where its carrier leaves the band for the reacting site, the k-mesh is coarse: in our DFT code a finer one lowered two such barriers on B-doped Si by 0.09 eV (6%). "], "doubts": ["This is the flat monohydride, whereas a wafer that was last cleaned in HF is rougher and richer in H.", "Some of these results are doubtful; see the notes after them."], "reacting_bonds": {"mechanism_searched": "The reacting Si atom gains F, and the Si atom from which it parts gains H.", "site_and_mechanism": "directly", "bonds_to_form": ["Si49–F81", "Si52–H82"], "bonds_to_break": ["F81–H82", "Si49–Si52"]}, "outcome": "One saddle was found on the path.", "values": [{"quantity": "barrier", "definition": "The energy of the saddle less that of the adsorbed complex. The path itself starts 0.06 eV above the latter, and no barrier between those two was calculated.", "eV": {"r²SCAN+rVV10": 1.47, "HSE06-D3(BJ)": 1.59, "rev-vdW-DF2": 1.41, "RPBE": 1.5}, "agreement": "The slab's 3 methods with dispersion span 0.18 eV, or 12% of r²SCAN+rVV10's value.", "zero_point_term_to_add_eV": {"r²SCAN+rVV10": -0.11}}, {"quantity": "saddle's energy from the gas", "definition": "The energy of the saddle less that of the reactants apart. It's negative where the saddle lies below the gas's level.", "eV": {"r²SCAN+rVV10": 1.08, "HSE06-D3(BJ)": 1.26, "rev-vdW-DF2": 1.06, "RPBE": 1.44}, "agreement": "The slab's 3 methods with dispersion agree on the sign, and span 0.20 eV, or 19% of r²SCAN+rVV10's value. RPBE, without dispersion, has the same sign as r²SCAN+rVV10.", "zero_point_term_to_add_eV": {"r²SCAN+rVV10": -0.04}}, {"quantity": "reverse barrier", "definition": "The energy of the saddle less that of the path's end.", "eV": {"r²SCAN+rVV10": 2.5, "HSE06-D3(BJ)": 2.45, "rev-vdW-DF2": 2.31, "RPBE": 2.25}, "agreement": "The slab's 3 methods with dispersion span 0.19 eV, or 8% of r²SCAN+rVV10's value.", "zero_point_term_to_add_eV": {"r²SCAN+rVV10": -0.07}}, {"quantity": "adsorption energy", "definition": "The energy of the adsorbed complex less that of the reactants apart. It's negative where the gas binds, before it reacts. Only places near the reacting sites were searched.", "eV": {"r²SCAN+rVV10": -0.39, "HSE06-D3(BJ)": -0.33, "rev-vdW-DF2": -0.35, "RPBE": -0.06}, "agreement": "The slab's 3 methods with dispersion agree on the sign, and span 0.06 eV, or 15% of r²SCAN+rVV10's value. RPBE, without dispersion, has the same sign as r²SCAN+rVV10.", "zero_point_term_to_add_eV": {"r²SCAN+rVV10": 0.07}}, {"quantity": "reaction energy", "definition": "The energy of the path's end less that of the reactants apart. It's negative where the step releases energy. The product is the minimum in which this path ends, and may not be the lowest.", "eV": {"r²SCAN+rVV10": -1.41, "HSE06-D3(BJ)": -1.2, "rev-vdW-DF2": -1.25, "RPBE": -0.81}, "agreement": "The slab's 3 methods with dispersion agree on the sign, and span 0.21 eV, or 15% of r²SCAN+rVV10's value. RPBE, without dispersion, has the same sign as r²SCAN+rVV10.", "zero_point_term_to_add_eV": {"r²SCAN+rVV10": 0.03}}], "rate_constants": {"about": "log₁₀ of rates in s⁻¹ over one saddle at one site, by harmonic transition-state theory. Each takes its method's energies, and r²SCAN+rVV10's quantum vibrations of the atoms that the zero-point terms cover, with those under 50 cm⁻¹ raised to that. The spread is that of the methods with dispersion. It isn't the whole error, since tunnelling, other paths, anharmonic motion and the other atoms' entropy are left out. None is given where a barrier is too low for the theory, or from a molecule that the method binds by under 3kT. They haven't been checked against measurements, and aren't rates of growth or etching.", "tables": [{"of": "From the gas over the saddle. It's for a free site and an ideal gas at 1 Torr, and holds while adsorbed molecules mostly desorb again. None is given where they would mostly fill the site.", "rates": [{"celsius": 25, "log10_per_second": {"r²SCAN+rVV10": -14.3, "HSE06-D3(BJ)": -17.2, "rev-vdW-DF2": -13.9, "RPBE": -20.3}, "spread_in_decades": 3.3}, {"celsius": 250, "log10_per_second": {"r²SCAN+rVV10": -6.8, "HSE06-D3(BJ)": -8.4, "rev-vdW-DF2": -6.5, "RPBE": -10.2}, "spread_in_decades": 1.9}, {"celsius": 600, "log10_per_second": {"r²SCAN+rVV10": -2.7, "HSE06-D3(BJ)": -3.7, "rev-vdW-DF2": -2.5, "RPBE": -4.7}, "spread_in_decades": 1.2}]}, {"of": "From the adsorbed complex over the saddle. The molecule can desorb instead, so this doesn't rank gases by how readily they react.", "rates": [{"celsius": 25, "log10_per_second": {"r²SCAN+rVV10": -10.9, "HSE06-D3(BJ)": -12.8, "rev-vdW-DF2": -9.8, "RPBE": null}, "spread_in_decades": 3.0}, {"celsius": 250, "log10_per_second": {"r²SCAN+rVV10": -0.9, "HSE06-D3(BJ)": -2.0, "rev-vdW-DF2": -0.3, "RPBE": null}, "spread_in_decades": 1.7}, {"celsius": 600, "log10_per_second": {"r²SCAN+rVV10": 4.4, "HSE06-D3(BJ)": 3.7, "rev-vdW-DF2": 4.8, "RPBE": null}, "spread_in_decades": 1.1}]}, {"of": "Backwards from the path's end over the saddle.", "rates": [{"celsius": 25, "log10_per_second": {"r²SCAN+rVV10": -28.3, "HSE06-D3(BJ)": -27.5, "rev-vdW-DF2": -25.1, "RPBE": -24.1}, "spread_in_decades": 3.2}, {"celsius": 250, "log10_per_second": {"r²SCAN+rVV10": -10.5, "HSE06-D3(BJ)": -10.1, "rev-vdW-DF2": -8.7, "RPBE": -8.1}, "spread_in_decades": 1.8}, {"celsius": 600, "log10_per_second": {"r²SCAN+rVV10": -1.0, "HSE06-D3(BJ)": -0.7, "rev-vdW-DF2": 0.1, "RPBE": 0.5}, "spread_in_decades": 1.1}]}]}, "notes": ["A separate search over sites and conformers found no product of this equation alone that lies more than 0.05 eV below this path's.", "HSE06-D3(BJ)'s values, and any that build on them, are less sure for the surface before the step, the saddle, the path's end and the adsorbed complex, where r²SCAN+rVV10's gap is under 0.3 eV, since exact exchange on so few k-points can open a false gap."], "states": {"about": "All of these are r²SCAN+rVV10's, unless a key names another method. An atom's number is its place in the cell, and a bonded neighbour is any atom within about 1.3 times the sum of the covalent radii, which at a saddle can be a mere contact. Energies count from the surface before the step, with any arriving gas far away. An imaginary wavenumber is from DFT's curvature along a direction that the optimiser's model gave, so its size is roughly a lower limit. Stiff vibrations are the harmonic ones above 1300 cm⁻¹, of the atoms around the reacting bonds alone. An atom's moment is that within its Voronoi cell. A slab's gap and edges are those of the whole thin slab at its k-points, surface states and underside included, so they aren't the material's own. Those points omit Γ, so they can overstate even the slab's gap, and serve only to compare states. Where a molecule has no bound empty level, its LUMO is a state of its box. The dipole is the whole cell's, and is positive where its positive end is on top. Bader's charges are left out where their basins were doubtful, and on a slab with covalent bonds between like atoms, where their signs can mislead. Hirshfeld's are on another scale, and are usually several times smaller. ", "in_order": [{"state": "the surface before the step", "is": "a minimum", "lengths_Å": {"Si49–Si52": 2.39}, "stiff_vibrations_per_cm": [2160], "bonded_neighbours_Å": {"Si49": "F80 1.62, Si48 2.34, Si41 2.35, Si52 2.39", "Si52": "H75 1.49, Si43 2.34, Si44 2.35, Si49 2.39"}, "hirshfeld_charges_e": {"Si49": 0.17, "Si52": 0.06}, "moments_muB": {"cell": 1.0}, "gap_eV": {"r²SCAN+rVV10": 0.0, "HSE06-D3(BJ)": 0.0}, "dipole_e_Å": -0.06}, {"state": "the arriving gas", "is": "a molecule of HF", "lengths_Å": {"F81–H82": 0.92}, "stiff_vibrations_per_cm": [4055], "bonded_neighbours_Å": {"F81": "H82 0.92", "H82": "F81 0.92"}, "hirshfeld_charges_e": {"F81": -0.22, "H82": 0.22}, "homo_lumo_gap_eV": {"r²SCAN+rVV10": 9.72, "HSE06-D3(BJ)": 10.73}}, {"state": "the adsorbed complex", "is": "a minimum off the path, the lowest that was found with the gas whole, which may lie at another site", "energy_eV": -0.39, "lengths_Å": {"F81–H82": 0.94, "H82–F80": 1.72, "H82–Si49": 2.8}, "stiff_vibrations_per_cm": [2160, 3728], "bonded_neighbours_Å": {"Si49": "F80 1.65, Si48 2.33, Si41 2.35, Si52 2.39", "F80": "Si49 1.65", "F81": "H82 0.94", "H82": "F81 0.94"}, "hirshfeld_charges_e": {"Si49": 0.16, "F80": -0.17, "F81": -0.19, "H82": 0.15}, "moments_muB": {"cell": 1.0}, "gap_eV": {"r²SCAN+rVV10": 0.0, "HSE06-D3(BJ)": 0.0}, "dipole_e_Å": -0.05}, {"state": "the path's start", "is": "a minimum", "energy_eV": -0.32, "lengths_Å": {"Si49–F81": 3.32, "Si52–H82": 3.39, "F81–H82": 0.93, "Si49–Si52": 2.39}}, {"state": "the saddle", "is": "a saddle", "energy_eV": 1.08, "lengths_Å": {"Si49–F81": 1.99, "Si52–H82": 2.0, "F81–H82": 1.03, "Si49–Si52": 2.87}, "angles_deg": {"H82–F81–Si49": 82, "Si52–Si49–F81": 73, "F81–H82–Si52": 158, "Si49–Si52–H82": 47}, "imaginary_wavenumber_per_cm": 371, "stiff_vibrations_per_cm": [2064, 2154], "bonded_neighbours_Å": {"Si49": "F80 1.64, F81 1.99, Si48 2.32, Si41 2.34, Si52 2.87", "Si52": "H75 1.51, Si43 2.33, Si44 2.34, Si49 2.87", "F81": "H82 1.03, Si49 1.99", "H82": "F81 1.03"}, "hirshfeld_charges_e": {"Si49": 0.23, "Si52": 0.01, "F81": -0.09, "H82": 0.1}, "moments_muB": {"cell": 1.0}, "gap_eV": {"r²SCAN+rVV10": 0.0, "HSE06-D3(BJ)": 0.0}, "dipole_e_Å": 0.02}, {"state": "the path's end", "is": "a minimum", "energy_eV": -1.41, "lengths_Å": {"Si49–F81": 1.6, "Si52–H82": 1.48, "F81–H82": 2.36, "Si49–Si52": 4.08}, "stiff_vibrations_per_cm": [2155, 2242], "bonded_neighbours_Å": {"Si49": "F81 1.60, F80 1.61, Si48 2.32, Si41 2.35", "Si52": "H82 1.48, H75 1.49, Si43 2.34, Si44 2.35", "F81": "Si49 1.60", "H82": "Si52 1.48"}, "hirshfeld_charges_e": {"Si49": 0.32, "Si52": 0.12, "F81": -0.18, "H82": -0.07}, "moments_muB": {"cell": 1.0}, "gap_eV": {"r²SCAN+rVV10": 0.0, "HSE06-D3(BJ)": 0.04}, "dipole_e_Å": -0.06}]}, "structures": {"about": "Positions in Å of the reacting groups and the atoms that hold them, with the vacuum along +z. The minima and saddles are r²SCAN+rVV10's. The slab is periodic in its plane, so two bonded atoms may be printed a cell apart.", "the path's start": "Si41 4.18 6.71 13.59; Si43 3.99 1.41 13.71; Si44 6.71 4.17 13.59; Si48 1.40 3.99 13.70; Si49 3.26 4.91 14.77; Si52 4.95 3.22 14.83; H75 5.42 2.96 16.22; F80 2.93 5.40 16.31; F81 2.66 3.02 17.44; H82 2.73 3.94 17.29", "the saddle": "Si41 4.22 6.73 13.57; Si43 4.00 1.42 13.71; Si44 6.70 4.17 13.61; Si48 1.39 3.95 13.68; Si49 2.93 5.25 14.84; Si52 4.95 3.22 14.84; H75 5.61 2.76 16.12; F80 1.97 6.39 15.53; F81 3.34 4.85 16.75; H82 4.00 4.18 16.31", "the path's end": "Si41 4.18 6.76 13.59; Si43 4.02 1.39 13.71; Si44 6.75 4.15 13.62; Si48 1.36 4.00 13.69; Si49 2.69 5.48 14.88; Si52 5.58 2.61 14.96; H75 6.68 1.65 15.28; F80 1.74 6.59 15.56; F81 3.41 4.81 16.14; H82 5.10 3.16 16.24"}, "notes_on_the_results": {"doubts": ["In the surface before the step, the path's start, the saddle, the path's end and the adsorbed complex the slab has no gap over its k-points, as where a carrier spreads through it, so its total moment is only the one that was imposed. "]}, "run_times": ["r²SCAN+rVV10 relaxation in VASP, with the learned potential PET-MAD choosing the steps (80 atoms): 968 s on 16 vCPUs (AMD EPYC).", "r²SCAN+rVV10 single point in VASP, after a rough start in RPBE, 11 runs (80 to 82 atoms): 306 to 1,001 s each on 32 vCPUs (AMD EPYC, Intel Xeon).", "search for the step's paths with the learned potential PET-MAD and D3(BJ) (82 atoms): 1,459 s on 16 vCPUs (AMD EPYC).", "starts for a second search with the learned potential PET-MAD and D3(BJ) (82 atoms): 336 s on 8 vCPUs (AMD EPYC).", "searches for saddles and their ends with a learned potential, and not DFT (82 atoms): 35 s on one shared H100.", "single points on a second search's paths with the learned potential PET-MAD and D3(BJ) (82 atoms): 26 s on 4 vCPUs (AMD EPYC).", "r²SCAN+rVV10 relaxation in VASP, with the learned potential PET-MAD choosing the steps, 7 runs (80 to 82 atoms): 348 to 1,436 s each on 32 vCPUs (AMD EPYC, Intel Xeon).", "r²SCAN+rVV10 relaxation of a molecule in VASP, with the learned potential PET-MAD choosing the steps (2 atoms): 112 s on 8 vCPUs (AMD EPYC).", "r²SCAN+rVV10 single point of a molecule in VASP, after a rough start in RPBE (2 atoms): 94 s on 8 vCPUs (AMD EPYC).", "r²SCAN+rVV10 search for saddles and their ends in VASP, with the learned potential PET-MAD choosing the steps (82 atoms): 8,010 s on 32 vCPUs (AMD EPYC).", "search for the lowest product with the learned potential PET-MAD and D3(BJ) (82 atoms): 162 s on 16 vCPUs (AMD EPYC).", "first guesses at the step's saddles with the learned potential PET-MAD and D3(BJ) (82 atoms): 274 s on 16 vCPUs (AMD EPYC).", "relaxations with a learned potential, and not DFT (82 atoms): 21 s on one shared H100.", "checks of the proposed structures with the learned potential PET-MAD and D3(BJ) (82 atoms): 16 s on 8 vCPUs (Intel Xeon).", "rev-vdW-DF2 single point of a molecule in VASP, after a rough start in RPBE (2 atoms): 34 s on 8 vCPUs (AMD EPYC).", "RPBE single point of a molecule in VASP, after a rough start in RPBE (2 atoms): 20 s on 8 vCPUs (AMD EPYC).", "HSE06-D3(BJ) single point of a molecule in VASP, after a rough start in RPBE (2 atoms): 30 s on 8 vCPUs (AMD EPYC).", "rev-vdW-DF2 single point in VASP, after a rough start in RPBE, 4 runs (80 to 82 atoms): 406 to 591 s each on 16 vCPUs (AMD EPYC).", "RPBE single point in VASP, after a rough start in RPBE, 4 runs (80 to 82 atoms): 317 to 418 s each on 16 vCPUs (AMD EPYC, Intel Xeon).", "HSE06-D3(BJ) single point in VASP, after a rough start in RPBE, 4 runs (80 to 82 atoms): 844 to 1,489 s each on 32 vCPUs (AMD EPYC, Intel Xeon).", "r²SCAN+rVV10 force constants by finite differences in VASP, 4 runs (80 to 82 atoms): 4,965 to 5,779 s each on 32 vCPUs (AMD EPYC).", "r²SCAN+rVV10 force constants by finite differences in VASP (2 atoms): 263 s on 8 vCPUs (AMD EPYC)."]}